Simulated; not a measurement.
{"formula": "Sc2Pd4ZnSn", "space_group": "R-3m", "property": "optical response and colour of a metal", "method": {"name": "r²SCAN", "program": "dft", "known_error": "In our tests on 21 metals, its reflectance near 633 nm missed the measured one by 4 percentage points in the median, but by 19 to 28 in copper, TiN and AuAl₂, and in an earlier test by 38 in VN."}, "notes": ["The spectrum is that of independent particles, without local fields or spin–orbit coupling. The free electrons' damping isn't calculated, but taken as 0.1 eV. The transitions between bands are smeared by 0.1 eV, and their lifetimes, which would smooth peaks and dips, are left out.", "A reflectance is a flat surface's at normal incidence, and the colour is that of its mirror reflection in daylight. They and ε are means over polarisations. The film is free-standing and has that mean ε, and the sunlight is AM1.5G. The sphere is far smaller than the wavelength, and a value for a range is a mean over photon energy. The dip is the lowest clear local minimum from 390 to 750 nm, and its place is only rough.", "The lowest plasmon is taken as the first energy at which ε₁ rises through zero with an ε₂ under 2, or under 5 if that zero is sharp. The strongest peak of energy loss can lie far higher. Over 8 eV ε₁ often grazes zero, so the plasmon can be many eV wide, and another zero could have counted. Its energy hasn't been tested against measurement."], "structure": {"cell": {"a": 4.535, "c": 22.411}, "sites": [["Sc", "6c", 0, 0, 0.2519], ["Pd", "6c", 0, 0, 0.1207], ["Pd", "6c", 0, 0, 0.3718], ["Zn", "3a", 0, 0, 0], ["Sn", "3b", 0, 0, 0.5]], "relaxed_in": "r²SCAN", "starting_structure": "a calculated one from the Alexandria database"}, "values": {"unscreened_plasma_energy_of_free_electrons_eV": 4.37, "least_unscreened_plasma_energy_over_polarisations_eV": 3.63, "polarisation_of_plasmon_and_onset": "across c", "lowest_plasmon_eV": 12.63, "interband_onset_eV": null, "reflectance_percent": {"450 nm": 36, "550 nm": 32, "633 nm": 54, "650 nm": 58}, "permittivity_at_633_nm": {"ε1": -4.3, "ε2": 6.8}, "dip_in_reflectance": {"wavelength_nm": 520, "reflectance_percent": 30}, "interband_ε2": {"0.5 eV": 84, "0.75 eV": 55, "1 eV": 37, "1.25 eV": 21, "1.5 eV": 18, "2 eV": 6.4, "3 eV": 10, "5 eV": 11}, "plasmonic_quality_−ε1/ε2_at_633_nm": 0.64, "colour_CIELAB": {"L*": 67, "a*": 16, "b*": 2, "C*": 16}, "sunlight_absorbed_by_an_opaque_piece_percent": 41, "daylight_through_a_10_nm_film_percent": 52, "width_of_hyperbolic_range_eV": 0.0, "absorption_of_a_small_sphere_in_water_um2_per_um3": {"400 to 700 nm": 22, "700 to 1350 nm": 5.5}, "mean_interband_ε2_from_800_to_2500_nm": 40}, "ground_state": {"method": "r²SCAN", "program": "dft", "energy_above_hull_meV_per_atom": 6, "magnetic_order": "none"}, "notes_on_the_results": {"notes": ["The free electrons' plasma energy is 4.37 eV (4.7 across c and 3.6 along c). The plasmon is given for light polarised across c, where the crystal conducts best. That polarisation's ε₁ first rises through zero at 2.20 eV, but with an ε₂ of 6.6 that is too damped to count as a plasmon. The lowest zero that is sharp, or has little loss, is the plasmon at 12.63 eV.", "Up to 8 eV, the mean ε₂ of the transitions between bands has local peaks of 14 at 3.6 eV and 11 at 5.0 eV. For light polarised across c, the ε₂ of the transitions between bands is already over 1 at 0.3 eV, the lowest energy that is looked at, so no onset is given. A clear window, in which it stays under 1 just above the plasmon, is looked for only where the plasmon lies under 5 eV.", "At 633 nm, depending on the polarisation, it reflects 53% across c and 56% along c, a contrast of 3 points.", "Between 0.5 and 5 eV, a small sphere of it in water absorbs with its most prominent peak at 2.04 eV, where its cross-section for each volume is 33 μm² per μm³ and ε is −2.8 + 6.1i for the polarisation that absorbs most. By 5 eV that cross-section has risen further, to 42. The sphere's plasmon needs ε₁ near −3.5 and a small ε₂.", "From 4.39 eV to 4.56 eV, ε₁ is negative for one polarisation and positive for another, and that is the widest of several such stretches. But to count as hyperbolic it has to be larger in size than ε₂ in both, and no such range is 0.05 eV wide. Within that stretch it comes nearest at 4.47 eV, where ε is −0.32 + 8.8i across c and 0.32 + 8.5i along c."]}, "run_times": {"this_property": ["r²SCAN single point with independent-particle optics (8 atoms, 500 k-points, 132 bands, k·p interpolation between the k-points): 82 s on 4 vCPUs (AMD EPYC)."]}}